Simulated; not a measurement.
{"formula": "BaZn6Al2", "space_group": "P4/mmm", "property": "relaxed structure and formation energy", "method": {"name": "r²SCAN", "program": "dft", "known_error": "On alloys and other crystals with few anions or none in our tests, it missed measured formation enthalpies by 0.05 eV per atom and volumes by 1.5% on average. Its competing phases and elements may have used any of our builds. Put on one zero, their energies agreed within 0.13 meV per atom in nine of ten, but about one magnetic run in fifty ended in another state."}, "notes": ["A learned potential took the relaxation's first steps, and DFT finished it. No distortion of lower symmetry was looked for, except any that an order of spins or orbitals brings, so the crystal may be unstable against one.", "The hull is built from a list of measured and predicted phases of these elements, in the same method. Most of those were relaxed by a learned potential and then loosely by DFT, which in a few left the potential's cell as it was.", "The states at the Fermi level are averaged over about 0.1 eV.", "A label such as Zn1 counts that element's sites, in the structure's order.", "The formation energy is relative to bcc Ba, hcp Zn and fcc Al.", "Our list of phases has no other structure of this formula, so none was compared."], "structure": {"cell": {"a": 4.508, "c": 8.32}, "sites": [["Ba", "1a", 0, 0, 0], ["Zn", "1b", 0, 0, 0.5], ["Zn", "1d", 0.5, 0.5, 0.5], ["Zn", "4i", 0, 0.5, 0.3233], ["Al", "2h", 0.5, 0.5, 0.1644]], "relaxed_in": "r²SCAN", "before_relaxation": {"source": "a calculated one from the Alexandria database", "space_group": "P4/mmm", "cell": {"a": 4.658, "c": 8.15}, "sites": [["Ba", "1a", 0, 0, 0], ["Zn", "1b", 0, 0, 0.5], ["Zn", "1d", 0.5, 0.5, 0.5], ["Zn", "4i", 0, 0.5, 0.324], ["Al", "2h", 0.5, 0.5, 0.1646]]}}, "values": {"formation_energy_eV_per_atom": -0.116, "energy_above_hull_meV_per_atom": 121, "cohesive_energy_eV_per_atom": 2.12, "band_gap_eV": 0.0, "states_at_fermi_level_per_eV_per_atom": 0.31, "unenhanced_sommerfeld_coefficient_mJ_per_K2_per_mol_of_atoms": 0.74, "density_g_per_cm3": 5.73, "volume_Å3_per_atom": 18.78, "magnetic_order": "none", "dimensions_of_bonding": 3, "is_polar": false, "nearest_neighbours_Å": {"Zn–Al": 2.61, "Zn–Zn": 2.69, "Ba–Al": 3.47}, "neighbours": {"Ba": "8 Al at 3.47 Å and 8 Zn at 3.51 Å", "Zn1": "12 Zn (8 at 2.69 and 4 at 3.19 Å)", "Zn2": "12 Zn (8 at 2.69 and 4 at 3.19 Å) and 2 Al at 2.79 Å", "Zn3": "2 Al at 2.61 Å, 9 Zn (4 at 2.69, 1 at 2.94 and 4 at 3.19 Å) and 2 Ba at 3.51 Å", "Al": "5 Zn (4 at 2.61 and 1 at 2.79 Å), 1 Al at 2.74 Å and 4 Ba at 3.47 Å"}, "lowest_mixture_of_other_formulas": [{"formula": "BaZn13", "space_group": "Fm-3c", "share_of_atoms": 0.691, "formation_energy_eV_per_atom": -0.216, "structure_is_from": "the Materials Project"}, {"formula": "BaAl4", "space_group": "I4/mmm", "share_of_atoms": 0.185, "formation_energy_eV_per_atom": -0.28, "structure_is_from": "the Materials Project"}, {"formula": "BaZnAl3", "space_group": "I4mm", "share_of_atoms": 0.123, "formation_energy_eV_per_atom": -0.29, "structure_is_by_analogy": true}], "energy_above_that_mixture_meV_per_atom": 121}, "notes_on_the_results": {"notes": ["No lower state came from starting with parallel spins."]}, "run_times": {"relaxation_and_ground_state": ["The learned potential PET-MAD, first guess at the structure, which DFT may not use (9 atoms): 11 s on 4 vCPUs (AMD EPYC).", "r²SCAN single point, 5 runs (9 atoms): from 5 s (75 k-points, spin-polarised) to 19 s (512 k-points) on 4 vCPUs, summing to 60 s.", "r²SCAN relaxation (9 atoms, 216 k-points, 5 steps): 19 s on 4 vCPUs (Intel Xeon).", "r²SCAN relaxation (9 atoms, 512 k-points, 5 steps): 6 s on 16 vCPUs (AMD EPYC).", "r²SCAN single point with band energies (9 atoms, 294 k-points, bands at 144 k-points): 5 s on 16 vCPUs (AMD EPYC).", "Together these used 8.9 vCPU-minutes."]}}